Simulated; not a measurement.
{"formula": "K6EuI8", "space_group": "Fm-3m", "property": "Mössbauer parameters", "of": {"nucleus": "151Eu"}, "method": {"name": "r²SCAN+rVV10", "program": "dft", "known_error": "In our tests its isomer shifts missed 26 measured ones by 1.3 mm/s on average, of a range of 14."}, "notes": ["The parameters are for atoms at rest. Velocities are for the γ ray of 21.54 keV.", "The isomer shift is against EuF₃, from the density at the nucleus by a straight line that is fitted to the measured shifts of 26 sites. It spreads the shifts of Eu(II) about half as widely again as they are measured. For Eu(III) it has held only in oxides and a fluoride. Beside Cl and Br, r²SCAN left that ion partly divalent, and its shift 4 mm/s too low.", "The line was fitted to shifts from −13.6 to +0.8 mm/s, so one outside that range may be further off.", "The values leave out spin–orbit coupling.", "The remaining notes are on the crystal's structure and ground state.", "r²SCAN can make the volume of a compound of divalent Eu 5% too small.", "r²SCAN puts europium's filled 4f states too high, so the real gap may be much wider than r²SCAN's.", "With spin–orbit coupling a gap in r²SCAN+rVV10 is usually too narrow, so it needn't be nearer the real one than the gap without.", "r²SCAN+rVV10 can choose the wrong magnetic order, or give one to a crystal that really has none."], "caution": "The crystal's structure or ground state is in some doubt; see the notes after the results.", "structure": {"cell": {"a": 13.953}, "sites": [["K", "24d", 0, 0.25, 0.25], ["Eu", "4a", 0, 0, 0], ["I", "8c", 0.25, 0.25, 0.25], ["I", "24e", 0.2338, 0, 0]], "relaxed_in": "r²SCAN+rVV10", "starting_structure": "a guess, made by putting other elements into another crystal's structure, and relaxing or resizing it with learned potentials"}, "values": {"sites": {"Eu": {"isomer_shift_mm_per_s": -13.7, "quadrupole_coupling_mm_per_s": 0}}}, "ground_state": {"method": "r²SCAN+rVV10", "program": "dft", "energy_above_hull_meV_per_atom": 8, "magnetic_order": "ferromagnetic", "kind_of_order_is_decided_in_this_method": false}, "notes_on_the_results": {"notes": ["No hyperfine field is given, since in our tests at Eu and Gd its contact part was 3 to 8 times the whole measured field.", "The remaining notes are on the crystal's structure and ground state.", "The magnetic order is undecided, since the lowest states are too close to rank with confidence. The spins lie 9.9 Å or more apart and hardly couple, so they would be paramagnetic at all but the lowest temperatures."]}, "run_times": {"this_property": ["r²SCAN+rVV10 single point with electric field gradients (15 atoms, 4×4×4 k-mesh, spin-polarised): 31 s on 16 vCPUs (Intel Xeon)."]}}